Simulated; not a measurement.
{"formula": "ZnMnCl6", "space_group": "P-31m", "property": "effective masses", "method": {"name": "r²SCAN+U+rVV10 without spin–orbit coupling or phonons, as the bare bands' conductivity masses, averaged over each edge's carriers at 300 K", "program": "The DFT code and BoltzTraP2 26.3.1"}, "notes": ["A carrier's mass is the harmonic mean over directions.", "The distance to the next band is the least at one k-point, among the states within 0.1 eV of the edge.", "The moments are held in their order, which a real crystal may have lost at 300 K. Another order, even of nearly the same energy, can halve or double a heavy mass.", "These masses can depend strongly on the U, and with the same U two codes differed by a quarter in one of our tests. Real carriers in such a crystal may hop as small polarons, which are left out.", "The remaining notes are on the crystal's structure and ground state.", "In our tests on five chlorides and bromides, the gap in r²SCAN with a U was up to 1.5 eV too narrow.", "r²SCAN+U+rVV10 can choose the wrong magnetic order, or give one to a crystal that really has none."], "caution": "Some of these results are doubtful; see the notes after them.", "values": {"electron_mass_mₑ": 17, "electron_masses_by_direction_mₑ": {"in the ab plane": 13, "along c": 43}, "electron_density_of_states_mass_mₑ": 20, "effective_density_of_conduction_states_at_300_K_per_cm3": 2.2e+21, "distance_to_the_next_conduction_band_of_its_spin_eV": 0.0, "hole_mass_mₑ": 2.7, "hole_masses_by_direction_mₑ": {"in the ab plane": 2.4, "along c": 3.4}, "hole_density_of_states_mass_mₑ": 4.0, "effective_density_of_valence_states_at_300_K_per_cm3": 2e+20, "distance_to_the_next_valence_band_of_its_spin_eV": 0.01}, "structure": {"cell": {"a": 6.052, "c": 5.939}, "sites": [["Zn", "1a", 0, 0, 0], ["Mn", "1b", 0, 0, 0.5], ["Cl", "6k", 0.304, 0, 0.269]], "relaxed_in": "r²SCAN+U+rVV10 (U = 1.7 eV on Mn)", "starting_structure": "a calculated one from the Alexandria database"}, "ground_state": {"method": "r²SCAN+U+rVV10", "program": "dft", "energy_above_hull_meV_per_atom": 70, "magnetic_order": "antiferromagnetic"}, "notes_on_the_results": {"notes": ["The gap of these bands, 1.18 eV, is well under HSE06's, 2.15, but HSE06 can overstate the gaps of such compounds, so either may be the nearer.", "The magnetic cell is twice as large as the crystal's primitive cell. That folds the bands, so the next band can be the same one, brought from another wavevector.", "The remaining notes are on the crystal's structure and ground state.", "The crystal's relaxation began in space group C2/m with 8 atoms in the primitive cell, and ended within 0.03 Å of the higher symmetry of space group P-31m.", "Another structure of this formula, one built by analogy with a form of FeHfCl₆, in space group P-31c, lies 48 meV per atom below the crystal."], "on_the_method": {"known_error": "We have no test on magnets or on bands as narrow as its electrons', whose masses depend strongly on the functional and the U, and whose real carriers often hop as small polarons."}}, "run_times": {"this_property": ["r²SCAN+U+rVV10 single point with band energies, 6 runs (16 atoms, 96 k-points, spin-polarised): from 17 s (bands at 47 k-points) to 65 s (bands at 176 k-points) on 16 vCPUs, summing to 4.2 min.", "BoltzTraP2, band interpolation and Boltzmann transport (16 atoms, 20 bands, 464 irreducible k-points): 8 s on 4 vCPUs (AMD EPYC).", "Together these used 67 vCPU-minutes."]}}